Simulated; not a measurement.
{"formula": "Ge", "space_group": "Fd-3m", "property": "point defect", "of": {"defect": "interstitial Cu"}, "method": {"name": "DD-RSH-CAM supercell at one k-point, with the atoms held where r²SCAN left them after a search in PBEsol, and corrected for its size", "program": "VASP 6.6.1, with our DFT code for the band gap and the permittivities, and pydefect 0.10.1 for the correction", "known_error": "This sort of defect wasn't checked systematically, but donors' levels deeper than 0.1 eV were 0.4 eV from measured ones on average, and anion vacancies' 0.2 eV."}, "notes": ["Charges from +3 to −1 were calculated, in a supercell of 68 atoms whose images lie 10.8 Å apart. There, at one mean-value k-point, away from Γ, VASP relaxed nine defect structures with PBEsol, and then, with r²SCAN, the best at each charge that the defect held. A relaxation stops, often at its first step in the second functional, once it is predicted to gain under 4 meV more in the first or 8 meV in the second, and that gain is counted. One that runs out of steps may have up to 50 meV left. The size correction (after Kumagai and Oba) uses a static permittivity of 11.6.", "Where Cu has a partly filled d or f shell, its levels are less sure, since its structures and spins are r²SCAN's, and a hybrid too can misplace such a shell.", "Only its likeliest places were calculated, so a lower one may have been missed. Only the nearest neighbours are listed, so longer bonds may be left out.", "A shallow level's depth isn't the hybrid's own, since the model takes its mass and permittivity from the study in r²SCAN."], "caution": "Some of these results are doubtful; see the notes after them.", "values": {"host_band_gap_eV": 1.49, "stable_charges": [1, 0], "transition_levels": [{"charges": "+1/0", "above_valence_band_eV": 1.47, "below_conduction_band_eV": 0.02, "kind": "shallow donor"}]}, "structure": {"origin_choice": 2, "cell": {"a": 15.249}, "sites": [["Ge", "8a", 0.125, 0.125, 0.125], ["Ge", "32e", 0.2169, 0.2169, 0.2169], ["Ge", "96g", 0.0674, 0.0674, 0.3704]], "relaxed_in": "r²SCAN", "starting_structure": "a calculated one from the Materials Project"}, "ground_state": {"method": "r²SCAN", "program": "our DFT code", "energy_above_hull_meV_per_atom": 45, "magnetic_order": "none"}, "notes_on_the_results": {"notes": ["VASP then ran DD-RSH-CAM on two of the defect's structures and on the perfect cell, with the atoms held. Those are the states that were stable in r²SCAN or might become so, and the hybrid hasn't tested any other charge. The valence-band top is the perfect cell's highest level, moved by r²SCAN's step from its k-point to the true top, and the gap of 1.5 eV is DD-RSH-CAM's by our DFT code. DD-RSH-CAM's share of exact exchange falls from 100% at short range to 9% at long range, which is the inverse of the crystal's electronic permittivity, and is half way between at 0.4 Å.", "As the Fermi level rises through the gap, the defect's charge goes from +1 to 0. (+1/0) is shallow: no deeper state of its electron was found, and a hydrogen-like model with a calculated band mass of 0.2 free-electron masses binds it by roughly 0.02 eV. No negative state was found to be stable in the gap.", "Counting from the valence-band top, the study from r²SCAN's energies, in HSE06's gap of 1.4 eV, has (+1/0) shallow, about 0.02 eV from the conduction-band bottom by a hydrogen-like model.", "At a charge of +1, it has 6 Ge at 2.53 Å.", "In DD-RSH-CAM some of the charge is in a band at a charge of 0, so that state is left out.", "These further numbers aren't settled. A state at a charge of 0 isn't counted, since some of the charge is in a band. If it is counted, then by DD-RSH-CAM's own states, at +1 and 0, (+1/0) lies 0.33 eV inside the conduction band. The energy of so spread an electron depends on the cell. At its one k-point, the perfect crystal's lowest empty level lies 0.69 eV above the conduction-band bottom, and the electron gains up to 0.13 eV by exchange with itself.", "The remaining notes are on the crystal's structure and ground state.", "Another structure of this formula, a measured one (COD 9011999) in space group Fd-3m too but with its atoms arranged differently, lies 44 meV per atom below the crystal.", "At its size, the gap in r²SCAN is typically 20 to 40% too narrow, by our tests, and can be under half the real one."]}, "run_times": {"this_property": ["Our DFT code, r²SCAN DFPT permittivity and Born charges with their ground state (34 atoms, 3×3×3 k-mesh, 4×4×4 k-mesh for the density and further k-points of its own for the field's response): 3.1 min on 16 vCPUs (AMD EPYC).", "Our DFT code, RPA@r²SCAN dielectric matrix at one q-point with its ground state (34 atoms, 1 k-point, 3,698 empty bands, 100 eV screening cutoff): 3.1 min on 16 vCPUs (AMD EPYC).", "Our DFT code, DD-RSH-CAM single point (34 atoms, 16 k-points): 2.5 min on 16 vCPUs (AMD EPYC).", "Our DFT code, DD-RSH-CAM's screened stand-in single point with band energies (34 atoms, 16 k-points, bands at 1 k-point): 2.2 min on 32 vCPUs (AMD EPYC).", "Our DFT code, r²SCAN single point (34 atoms, 16 k-points): 17 s on 4 vCPUs (AMD EPYC).", "Our DFT code, HSE06 single point with band energies (34 atoms, 16 k-points, bands at 1 k-point): 1.9 min on 32 vCPUs (AMD EPYC).", "Our DFT code, r²SCAN single point with band energies (34 atoms, 3×3×3 k-mesh, bands at 4 k-points): 10 s on 16 vCPUs (AMD EPYC).", "Our DFT code, r²SCAN DFPT Γ-point phonons, permittivity and Born charges with their ground state (34 atoms, 3×3×3 k-mesh, 4×4×4 k-mesh for the density and further k-points of its own for the field's response): 4.8 min on 16 vCPUs (AMD EPYC).", "pydefect, finite-size charge corrections, 10 runs: 2 to 4 s each on 4 vCPUs (AMD EPYC), summing to 27 s.", "Its runs, timed or not, include those on the perfect crystal, and the semilocal search for the defect's structures."]}}